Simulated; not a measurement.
{"formula": "Y2PtSn4", "space_group": "Amm2", "property": "plasma frequency and Fermi velocity", "method": {"name": "r²SCAN", "program": "The DFT code and BoltzTraP2 26.3.1", "known_error": "In our tests on 28 metals, its plasma frequencies missed the measured ones by 13% in the median and were mostly too high, most of all in the magnets Fe and FeSn, at 1.7 and 2.6 times the measured."}, "notes": ["BoltzTraP2 interpolated the bands from 216 irreducible k-points. The sums over the Fermi surface are at 300 K, without spin–orbit coupling. The plasma frequency is Drude's, unscreened. All electrons are taken to have one mean free path λ, which isn't calculated. Correlations that make electrons heavier are left out.", "The remaining notes are on the crystal's structure and ground state.", "r²SCAN puts grey tin, the reference for Sn, about 0.1 eV per atom too far below white tin, the metal (against the real difference in Mehl et al., arXiv:2010.07168). So a metal's formation energy can be about 0.1 eV too high for each Sn atom, as our fit to measured intermetallics also finds, with a wide scatter. That changes its energy above the hull only where elemental Sn is a competing phase."], "structure": {"cell": {"a": 4.356, "b": 4.32, "c": 18.661}, "sites": [["Y", "2a", 0, 0, 0], ["Y", "2b", 0.5, 0, 0.2178], ["Pt", "2a", 0, 0, 0.7815], ["Sn", "2a", 0, 0, 0.37], ["Sn", "2a", 0, 0, 0.644], ["Sn", "2b", 0.5, 0, 0.5453], ["Sn", "2b", 0.5, 0, 0.8681]], "relaxed_in": "r²SCAN", "starting_structure": "a guess, made by putting other elements into a known structure and scaling its cell"}, "values": {"plasma_frequency_eV": 3.7, "rms_fermi_velocity_1e5_m_per_s": 6.75, "resistivity_times_mean_free_path_1e-16_ohm_m2": 26.0, "lowest_plasma_frequency_eV": 2.47, "highest_plasma_frequency_eV": 4.2, "resistivity_times_mean_free_path_along_best_axis_1e-16_ohm_m2": 20.4, "resistivity_times_mean_free_path_along_worst_axis_1e-16_ohm_m2": 50.4}, "ground_state": {"method": "r²SCAN", "program": "dft", "energy_above_hull_meV_per_atom": 101, "magnetic_order": "none"}, "notes_on_the_results": {"notes": ["The plasma frequency is 4.20 eV along b, 4.17 along a and 2.47 along c, with a root mean square of 3.70. On their own k-mesh, these sums have 0.29 states per eV and atom at the Fermi level.", "The resistivity times λ is 20.4 × 10⁻¹⁶ Ω m² along b, 21.4 along a and 50.4 along c, with a harmonic mean of 26.0."]}, "run_times": {"this_property": ["r²SCAN single point with band energies (7 atoms, 270 k-points, bands at 85 k-points): 29 s on 4 vCPUs (AMD EPYC).", "r²SCAN single point with band energies, 2 runs (7 atoms, 270 k-points): 12 s (bands at 216 k-points) and 19 s (bands at 320 k-points) on 16 vCPUs (AMD EPYC).", "BoltzTraP2, band interpolation and Boltzmann transport, 2 runs (7 atoms): 4 s (3 bands, 85 irreducible k-points) and 4 s (4 bands, 216 irreducible k-points) on 4 vCPUs (AMD EPYC).", "Together these used 11 vCPU-minutes."]}}